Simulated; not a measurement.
{"formula": "ZrFe2BC", "space_group": "Cmcm", "property": "plasma frequency and Fermi velocity", "method": {"name": "r²SCAN", "program": "The DFT code and BoltzTraP2 26.3.1", "known_error": "In our tests on 28 metals, its plasma frequencies missed the measured ones by 13% in the median and were mostly too high, most of all in the magnets Fe and FeSn, at 1.7 and 2.6 times the measured."}, "notes": ["BoltzTraP2 interpolated the bands from 432 irreducible k-points. The sums over the Fermi surface are at 300 K, without spin–orbit coupling. The plasma frequency is Drude's, unscreened. All electrons are taken to have one mean free path λ, which isn't calculated. Correlations that make electrons heavier are left out.", "These are the figures of the magnetic order that is given, and can change much with that order.", "The remaining notes are on the crystal's structure and ground state.", "r²SCAN puts the magnetic metals Cr, Fe and Co too low in energy beside many of their compounds, so one that has been made can seem unstable, most of all where that element is among its competing phases.", "r²SCAN can give a metal moments that are too large, or that the real one lacks, and can choose the wrong order."], "caution": "The crystal's structure or ground state is in some doubt; see the notes after the results.", "structure": {"cell": {"a": 3.291, "b": 10.106, "c": 6.595}, "sites": [["Zr", "4c", 0, 0.4587, 0.25], ["Fe", "8f", 0, 0.1771, 0.0639], ["B", "4c", 0, 0.7372, 0.25], ["C", "4a", 0, 0, 0]], "relaxed_in": "r²SCAN", "starting_structure": "a calculated one from the Alexandria database"}, "values": {"plasma_frequency_eV": 2.92, "rms_fermi_velocity_1e5_m_per_s": 3.21, "resistivity_times_mean_free_path_1e-16_ohm_m2": 19.8, "lowest_plasma_frequency_eV": 2.08, "highest_plasma_frequency_eV": 3.35, "resistivity_times_mean_free_path_along_best_axis_1e-16_ohm_m2": 15.6, "resistivity_times_mean_free_path_along_worst_axis_1e-16_ohm_m2": 36.3}, "ground_state": {"method": "r²SCAN", "program": "dft", "energy_above_hull_meV_per_atom": 149, "magnetic_order": "antiferromagnetic"}, "notes_on_the_results": {"notes": ["The plasma frequency is 3.35 eV along c, 3.17 along a and 2.08 along b, with a root mean square of 2.92. On their own k-mesh, these sums have 0.35 states per eV and atom at the Fermi level.", "The resistivity times λ is 15.6 × 10⁻¹⁶ Ω m² along c, 16.8 along a and 36.3 along b, with a harmonic mean of 19.8.", "The remaining notes are on the crystal's structure and ground state.", "Against the structure on which the magnetic orders were first compared, the lowest one's relaxation strains the crystal by up to 1.9%."]}, "run_times": {"this_property": ["r²SCAN single point with band energies, 5 runs (20 atoms, 384 k-points, spin-polarised): from 19 s (bands at 72 k-points) to 2.8 min (bands at 320 k-points) on 16 vCPUs, summing to 6.8 min.", "BoltzTraP2, band interpolation and Boltzmann transport, 3 runs (20 atoms, 14 bands): from 3 s (72 irreducible k-points) to 4 s (432 irreducible k-points) on 4 vCPUs (Intel Xeon), summing to 10 s.", "Together these used 1.8 vCPU-hours."]}}